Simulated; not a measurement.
{"formula": "Na3AsS3", "space_group": "P2_13", "property": "point defect", "of": {"defect": "N on S's site"}, "method": {"name": "r²SCAN supercell at one k-point, searched from several starting structures in PBEsol, corrected for its size, and set against HSE06's band edges", "program": "VASP 6.6.1, with our DFT code for the band edges and the permittivity, and pydefect 0.10.1 for the correction", "known_error": "Twenty-four acceptors' levels were 0.26 eV from measured ones on average, and mostly too deep, and localised holes were up to 0.8 eV too deep; formation energies were 0.5 eV off for Schottky and Frenkel pairs, nearly all in halides, and a like calculation of neutral oxygen vacancies was 0.8 eV off."}, "notes": ["N₂ is taken as no richer than at 1000 K and 1 bar, and all else is at 0 K.", "The remaining notes are on the crystal's structure and ground state.", "The gap in r²SCAN is typically 20 to 30% too narrow, by our tests."], "caution": "Some of these results are doubtful; see the notes after them.", "structure": {"cell": {"a": 8.533}, "sites": [["Na", "4a", 0.0814, 0.0814, 0.0814], ["Na", "4a", 0.3115, 0.3115, 0.3115], ["Na", "4a", 0.8183, 0.8183, 0.8183], ["As", "4a", 0.5278, 0.5278, 0.5278], ["S", "12b", 0.0016, 0.2245, 0.3948]], "relaxed_in": "r²SCAN", "starting_structure": "a measured one from the Crystallography Open Database"}, "values": {"host_band_gap_eV": 3.43, "stable_charges": [2, 1, 0, -1], "transition_levels": [{"charges": "+2/+1", "above_valence_band_eV": 0.25, "below_conduction_band_eV": 3.19}, {"charges": "+1/0", "above_valence_band_eV": null, "below_conduction_band_eV": null}, {"charges": "0/-1", "above_valence_band_eV": 1.83, "below_conduction_band_eV": 1.61, "kind": "hole localised at the defect"}], "formation_energy_with_fermi_level_at_valence_band_top_eV": {"+2": 2.04, "+1": 2.29, "0": 2.71, "-1": 4.54}, "formation_energy_with_fermi_level_in_mid_gap_eV": 2.71, "growth_for_these_energies": {"favours_the_defect": "most", "chemical_potentials_from_elements_at_0_K_eV": {"N": -1.03, "S": -0.93}, "in_equilibrium_with": ["elemental As", "N₂ gas at 1000 K and 1 bar", "solid Na₂S from the Materials Project"]}, "unpaired_electrons": {"+2": 1, "+1": 0, "0": 1, "-1": 0}, "capture_of_a_carrier": {"charge_before": 0, "captures": "electron", "zero_phonon_line_eV": 1.61, "relaxation_energy_eV": 0.8, "mean_phonon_energy_meV": 37, "huang_rhys_factor": 21.9, "classical_barrier_to_nonradiative_capture_eV": 0.2, "emission_peak_if_radiative_eV": 0.8, "emission_width_at_300_K_eV": 0.52}}, "ground_state": {"method": "r²SCAN", "program": "our DFT code", "energy_above_hull_meV_per_atom": 0, "magnetic_order": "none"}, "notes_on_the_results": {"notes": ["Charges from +3 to −1 were calculated, in a supercell of 56 atoms whose images lie 12.1 Å apart. There, at one mean-value k-point, away from Γ, VASP relaxed 16 defect structures with PBEsol, and then, with r²SCAN, the best at each charge that the defect held. A relaxation stops, often at its first step in the second functional, once it is predicted to gain under 4 meV more in the first or 8 meV in the second, and that gain is counted. One that runs out of steps may have up to 50 meV left. The size correction (after Kumagai and Oba) uses a static permittivity of 9.9.", "Aligned by the mean electrostatic potential, HSE06's valence-band top lies 0.34 eV below r²SCAN's, and its conduction-band bottom 0.21 eV above r²SCAN's, whose gap is 2.88 eV with the supercell's settings. Unless it is said below, a deep level stays put while those edges move, so its depth changes by that edge's shift.", "The level (+1/0) isn't settled, since if the localised hole comes out too deep, it comes out too near the valence band. The crossing (+1/−1) doesn't depend on that, and lies 1.13 eV above the valence-band top. At the level (0/−1) the hole is localised on and around one N (one with 1 As and 5 Na neighbours). Its energy is taken from the orbital that it empties, in the distorted cell with that orbital filled, since r²SCAN would spread it out, and moves with the valence-band top from r²SCAN to HSE06.", "At a charge of −1, it has 1 As at 1.74 Å and 5 Na at 2.42 to 2.74 Å, where S had 1 As at 2.26 Å and 6 Na at 2.83 to 3.13 Å (of which 1 Na is now 3.42 Å away), and lies 0.3 Å off the site. At a charge of +1, it has 1 S at 1.83 Å, 1 As at 1.85 Å and 3 Na at 2.35 to 2.68 Å, where S had 1 As at 2.26 Å and 6 Na at 2.83 to 3.13 Å (of which 3 Na are now 3.92 to 4.30 Å away), and lies 1.4 Å off the site. At a charge of +2, with one unpaired electron and 90% of the atoms' spin on one N and one S, it has 1 S at 1.68 Å, 1 As at 1.94 Å and 2 Na at 2.40 to 2.60 Å, where S had 1 As at 2.26 Å and 6 Na at 2.83 to 3.13 Å (of which 4 Na are now 3.30 to 4.50 Å away), and lies 1.7 Å off the site. At a charge of 0 the defect has the localised hole. 38% of its orbital is on one N, with 24% on one As and 29% in all on two S nearby. The N's bond to As, of 1.74 Å, hardly changes, and its 5 bonds to Na, of 2.42 to 2.74 Å, lengthen by between 0.00 and 0.10 Å. Two other bonds of 2.47 Å, each between one As and one S, shorten by 0.17 Å.", "At a charge of 0 the defect can capture an electron from the conduction-band bottom, which frees 1.61 eV. The atoms then move, by 3.0 amu^½ Å in mass-weighted distance, and give 0.80 eV to phonons, so the emission peaks at 0.80 eV. Of that relaxation, 0.31 eV is the correction for the cell's size, mostly for the ions' polarisation beyond it. The motion and its forces are only those within the cell. By the forces that set off that motion, the phonons' mean energy is 37 meV, and so the Huang–Rhys factor is 22. That makes the band 0.40 eV wide at half its height in the cold, and 0.52 eV at 300 K. The two states' parabolas cross 0.20 eV up, which is the classical barrier to capture without light. Any error in HSE06's gap passes into these energies. Stiff modes rule the phonons' mean energy, so the Huang–Rhys factor is a lower bound. The electron is taken from its band's edge, though by this method it first traps itself in this crystal, by 0.75 eV, which would lower the zero-phonon line by as much. In our tests in GaN, this method's emission peaks were 0.15 to 0.9 eV too low.", "That near the valence-band top, and at so high a charge, (+2/+1) may not lie in the gap at all, given the error of the correction for the cell's size.", "By this method a hole also traps itself in the perfect crystal, by 0.67 eV, so no more than the rest of its depth binds it to the defect.", "These numbers aren't settled, and are only for information. Counted from the valence-band top, the runs put the level (+1/0) at 0.43 eV.", "The level (+2/+1) lies inside r²SCAN's own valence band, and would leave the gap if it moved with that edge to HSE06's. By this method, the last hole at a charge of +2 is bound hardly more deeply, if at all, than one that traps itself in the perfect crystal, which gains 0.67 eV with its self-interaction avoided. So it may belong or pass to the host, and that charge may not be stable. The charge +1 is stable by only 0.09 eV, which is within this method's error, so it may not be stable at all. Only the nearest neighbours are listed, so longer bonds may be left out. HSE06 often makes so wide a gap too narrow, by a few tenths of an eV or, in the widest, by over 2 eV, so levels may lie further from one edge or both than is given, and one just inside the true gap may be missed. The edges' error also passes into the formation energies of charged states, and of those with a shallow or localised carrier.", "The remaining notes are on the crystal's structure and ground state.", "Learned potentials relaxed some other structures of this formula and put them higher, and DFT didn't calculate them, so one may still be lower."]}, "run_times": {"this_property": ["Our DFT code, r²SCAN single point (28 atoms, 3×3×3 k-mesh): 9 s on 4 vCPUs (Intel Xeon 6975P-C).", "Our DFT code, HSE06 single point with band energies (28 atoms, 3×3×3 k-mesh, bands at 2 k-points): 3.1 min on 16 vCPUs (Intel Xeon).", "Our DFT code, r²SCAN single point with band energies (28 atoms, 32 k-points, bands at 4 k-points): 14 s on 4 vCPUs (AMD EPYC).", "Our DFT code, r²SCAN DFPT Γ-point phonons, permittivity and Born charges with their ground state (28 atoms, 32 k-points, further k-points of its own for the field's response): 88 s on 16 vCPUs (AMD EPYC).", "pydefect, finite-size charge corrections, 22 runs: 2 to 4 s each on 4 vCPUs (AMD EPYC), summing to 74 s.", "Its runs, timed or not, include those on the perfect crystal, and any on an element, but not those behind its hull of competing phases."]}}